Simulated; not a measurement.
{"property": "adsorption energy beyond DFT", "adsorbate": "CO", "adsorbate_name": "carbon monoxide", "adsorbate_formula": "CO", "surface": "a free sheet of graphene", "series": ["Adsorption of light diatomic gases on a free sheet of graphene, changing the molecule", "Adsorption of CO on layered materials, changing the material"], "definition": "The energy of the slab with one adsorbate, less those of the relaxed clean slab and the free adsorbate, so that a negative one means binding. It has no zero-point, thermal or spin–orbit term.", "slab": "The sheet has the bulk crystal's lattice, and one atom is held so that it can't drift. Its cell has 50 C, and one adsorbate on one side, which is 0.77 per nm².", "structures": "A value beyond DFT is from single points on r²SCAN+rVV10's lattice and structures, and not at its own minimum. The structure with the adsorbate is the lowest found in which it stays whole, from poses that learned potentials proposed. No atom of it is within bonding distance of the surface, and it has no ordinary hydrogen bond.", "methods": {"RPA": "Exact exchange and the RPA's correlation on PBEsol's orbitals, with PAW, cutoffs of 570 eV for the orbitals and 200 eV for the response, and the DFT code's own corrections for that cutoff and for the mesh. It takes the whole slab, without spin, in a cell 16 Å high, with a shifted 2×2 mesh, and the free adsorbate in a box. The slab has Fermi–Dirac smearing of 0.1 eV.", "the functionals": "Plane-wave PAW DFT, with a dipole correction and Gaussian smearing of 0.2 eV, extrapolated to none. r²SCAN+rVV10 relaxed the slabs at a cutoff of 570 eV with a shifted 3×3 mesh. rev-vdW-DF2 and RPBE-D3 are self-consistent single points on those structures, at 510 eV. D3 is the dftd3 library's, with zero damping for RPBE. The free adsorbate is in a box, at Γ with 0.01 eV of smearing. The DFT code's cutoffs are the middle of a smooth edge, and its single points have its search for lower electronic states. The slab's runs have no spin."}, "known_errors": {"beyond DFT": "Against 7 measured energies of small molecules on graphite, RPA erred by 0.07 eV (24%) on average, nearly all by binding too weakly, which met our marks; r²SCAN+rVV10 erred by 0.01 eV (4%) in the same cases. In tests of convergence alone, a finer mesh or a higher response cutoff moved the RPA by 0.01 eV (1%) on average.", "the functionals": "Against 9 measured energies of hydrocarbons, N₂ and CO on graphite or graphene, r²SCAN+rVV10 passed our check. It missed them by 0.01 eV on average (3% of their mean), and changes between like cases by 0.02 eV (7%). The other methods' errors in the energies were 6% in rev-vdW-DF2 and 6% in RPBE-D3. In 76 adsorptions of molecules on silicon and, less often, its oxide and nitride, mostly weak ones, the mean differences from our values corrected to CCSD(T) were 8% (0.05 eV) for r²SCAN+rVV10, 10% for rev-vdW-DF2, 12% for ωB97M-V, 15% for RPBE-D3 and 17% for HSE06-D3. In 70 random cases, two searches that were at least as thorough as this one differed by over 0.05 eV in five (by up to 1.2 eV, or about 50%), and in a sixth only one of them found a minimum with the molecule whole. So a lower structure is missed in a few per cent or more. In 25 cases, 1.3 to 2 times the area moved the energy by 0.02 eV on average (1%), and 0.19 at most. In 27 cases on nine crystalline faces, a slab half as thick again moved it by 0.01 eV on average (1%) and 0.08 at most, but on rutile TiO₂(110) the thickness moved it by up to 0.3 eV (12%)."}, "adsorption_energy_eV": {"RPA": -0.09, "r²SCAN+rVV10": -0.13, "rev-vdW-DF2": -0.12, "RPBE-D3": -0.13}, "agreement": "All the methods agree on the sign.", "structure": {"about": "In Å, from the slab's nearest atom, with z along the outward normal.", "cell_ang": [[12.274, 0.0, 0.0], [-6.137, 10.629, 0.0], [0.0, 0.0, 17.0]], "adsorbate": ["C 0.72 0.11 3.17", "O 1.29 -0.87 3.21"], "nearest_atoms_of_the_slab": ["C 0.00 0.00 0.00", "C 1.23 0.71 0.00", "C 1.23 -2.13 0.00", "C 2.46 -1.42 0.00", "C 0.00 -1.42 0.00", "C 2.46 0.00 0.00", "C -1.23 0.71 0.01", "C 1.23 2.13 0.01", "C 1.23 -3.54 0.01", "C 3.68 -2.13 0.01"]}, "run_times": ["the RPA on PBEsol's orbitals, in the DFT code, 2 runs (50 to 52 atoms): 87 to 96 s each on one H200.", "the RPA on PBEsol's orbitals, for the free adsorbate, in the DFT code (2 atoms): 14 s on one H200."]}